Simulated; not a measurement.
{"formula": "Tl4HfS4", "space_group": "P-1", "property": "effective masses", "method": {"name": "r²SCAN+rVV10 without spin–orbit coupling or phonons, as the bare bands' conductivity masses, averaged over each edge's carriers at 300 K", "program": "The DFT code and BoltzTraP2 26.3.1", "known_error": "In our tests against HSE06 with spin–orbit coupling, r²SCAN's mean masses were 8% off for the electrons of 12 semiconductors and 13% off for the holes of nine, which were mostly too light."}, "notes": ["A carrier's mass is the harmonic mean over directions.", "The distance to the next band is the least at one k-point, among the states within 0.1 eV of the edge.", "Spin–orbit coupling on its heavy atoms can change the masses markedly.", "Coordinates of k are in the reciprocal axes of the conventional cell.", "The remaining notes are on the crystal's structure and ground state.", "The gap in r²SCAN+rVV10 is typically 20 to 30% too narrow, by our tests.", "With spin–orbit coupling a gap in r²SCAN+rVV10 is usually too narrow, so it needn't be nearer the real one than the gap without."], "caution": "The crystal's structure or ground state is in some doubt; see the notes after the results.", "values": {"electron_mass_mₑ": 0.73, "electron_masses_by_direction_mₑ": {"at 11° from c": 0.47, "at 15° from [1−10]": 0.62, "at 29° from the normal to the bc plane": 2.4}, "electron_density_of_states_mass_mₑ": 1.0, "effective_density_of_conduction_states_at_300_K_per_cm3": 2.6e+19, "conduction_bottom_at": "zone-boundary point k = (0.5, 0, 0)", "distance_to_the_next_conduction_band_eV": 0.25, "hole_mass_mₑ": 1.8, "hole_masses_by_direction_mₑ": {"at 11° from [1−10]": 1.2, "at 11° from c": 2.1, "at 14° from [110]": 2.7}, "hole_density_of_states_mass_mₑ": 2.8, "effective_density_of_valence_states_at_300_K_per_cm3": 1.2e+20, "valence_top_at": "zone-boundary point k = (0.5, −0.5, 0)", "distance_to_the_next_valence_band_eV": 0.0}, "structure": {"cell": {"a": 9.028, "b": 9.024, "c": 15.434, "alpha": 103.79, "beta": 104.84, "gamma": 90.17}, "sites": [["Tl", "2i", 0.0529, 0.5814, 0.8006], ["Tl", "2i", 0.2205, 0.2248, 0.4003], ["Tl", "2i", 0.2247, 0.5869, 0.5977], ["Tl", "2i", 0.2289, 0.9471, 0.7959], ["Tl", "2i", 0.2292, 0.4007, 0.9931], ["Tl", "2i", 0.3789, 0.595, 0.3916], ["Tl", "2i", 0.3912, 0.206, 0.1937], ["Tl", "2i", 0.3947, 0.7797, 0.9995], ["Tl", "2i", 0.4156, 0.9599, 0.5988], ["Tl", "2i", 0.4207, 0.4008, 0.7996], ["Hf", "1a", 0, 0, 0], ["Hf", "2i", 0.0174, 0.1808, 0.5996], ["Hf", "2i", 0.1717, 0.8097, 0.199], ["S", "2i", 0.0592, 0.5523, 0.4031], ["S", "2i", 0.0674, 0.8936, 0.5779], ["S", "2i", 0.0708, 0.7332, 0.021], ["S", "2i", 0.0871, 0.0818, 0.178], ["S", "2i", 0.0973, 0.2342, 0.7765], ["S", "2i", 0.2353, 0.5387, 0.1947], ["S", "2i", 0.2499, 0.887, 0.3771], ["S", "2i", 0.2727, 0.0709, 0.997], ["S", "2i", 0.2886, 0.2495, 0.6034], ["S", "2i", 0.44, 0.881, 0.1971]], "relaxed_in": "r²SCAN+rVV10", "starting_structure": "a measured one from the Crystallography Open Database"}, "ground_state": {"method": "r²SCAN+rVV10", "program": "dft", "energy_above_hull_meV_per_atom": 0, "magnetic_order": "none"}, "notes_on_the_results": {"notes": ["The remaining notes are on the crystal's structure and ground state.", "Learned potentials relaxed some other structures of this formula and put them higher, and DFT didn't calculate them, so one may still be lower.", "The ground state's band edges weren't searched for again with spin–orbit coupling, so its gap with that may be too wide."]}, "run_times": {"this_property": ["r²SCAN+rVV10 single point with band energies, 6 runs (45 atoms, 12 k-points): from 14 s (bands at 1 k-point) to 8.1 min (bands at 320 k-points) on 16 vCPUs, summing to 20 min.", "BoltzTraP2, band interpolation and Boltzmann transport (45 atoms, 11 bands, 507 irreducible k-points): 5 s on 4 vCPUs (Intel Xeon).", "Together these used 5.4 vCPU-hours."]}}